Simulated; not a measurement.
{"formula": "Tl2Cu3(SeO3)6", "space_group": "P-1", "property": "electric field gradients and quadrupole couplings", "method": {"name": "r²SCAN+U (U = 3 eV on Cu)", "program": "dft", "known_error": "In our tests on 74 crystals, none a known magnet or with a U, 83 quadrupole couplings lay typically 10% from the measured ones, but small ones can be far off, and in four salts with nearly degenerate d orbitals Fe's Mössbauer splittings were mostly 1.6 to 3 times too large."}, "notes": ["The gradients are for atoms at rest. Vzz is the tensor's principal value of largest size. A coupling is the size of eQVzz/h, for the isotope's tabulated quadrupole moment Q (Stone, IAEA, INDC(NDS)-0833, 2021). A site's number counts its element's sites in the structure's order.", "Spin–orbit coupling is left out, which can move the gradients at and beside Tl. In our tests it moved some heavy elements' by next to nothing, and Bi's in Bi₂Se₃ by over half.", "We haven't compared a gradient at Tl with measurement, so the known error doesn't cover it.", "The gradients are those of the magnetic state, whose order, uneven filling of the orbitals or slight distortion can give a site a gradient or an asymmetry that the structure's symmetry forbids. Where it makes a site's atoms differ, the largest is given. An NQR line leaves out the hyperfine field of that order, which would split it.", "The remaining notes are on the crystal's structure and ground state.", "In our tests on ten oxides and oxychlorides of divalent Cu, the gap in r²SCAN with a U missed measured ones by 0.4 eV on average, and was from 1.0 too narrow to 0.4 too wide.", "r²SCAN+U can choose the wrong magnetic order, or give one to a crystal that really has none.", "Where Cu is beyond divalent, the gap and the moments can be false: r²SCAN with a U gave both to LaCuO₃, whose films are paramagnetic metals (Wang et al., arXiv:2504.07369, 2025)."], "caution": "Some of these results are doubtful; see the notes after them.", "values": {"sites": {"Tl": {"Vzz_1e21_V_per_m2": -21.9, "asymmetry": 0.16}, "Cu1": {"Vzz_1e21_V_per_m2": -11.1, "asymmetry": 0.06, "Vzz_axis": "at 87° to its shortest bond (to O)", "isotope": "63Cu", "quadrupole_coupling_size_MHz": 58.8, "highest_NQR_line_MHz": 29.4}, "Cu2": {"Vzz_1e21_V_per_m2": -19.3, "asymmetry": 0.33, "Vzz_axis": "at 83° to its shortest bond (to O)", "isotope": "63Cu", "quadrupole_coupling_size_MHz": 103, "highest_NQR_line_MHz": 52.4}, "Se1": {"Vzz_1e21_V_per_m2": -35.5, "asymmetry": 0.03}, "Se2": {"Vzz_1e21_V_per_m2": -35.9, "asymmetry": 0.04}, "Se3": {"Vzz_1e21_V_per_m2": -36.0, "asymmetry": 0.03}, "O1": {"Vzz_1e21_V_per_m2": 13.8, "asymmetry": 0.23, "isotope": "17O", "quadrupole_coupling_size_MHz": 8.57, "highest_NQR_line_MHz": 2.54}, "O2": {"Vzz_1e21_V_per_m2": 13.7, "asymmetry": 0.58, "isotope": "17O", "quadrupole_coupling_size_MHz": 8.46, "highest_NQR_line_MHz": 2.4}, "O3": {"Vzz_1e21_V_per_m2": 13.6, "asymmetry": 0.62, "isotope": "17O", "quadrupole_coupling_size_MHz": 8.4, "highest_NQR_line_MHz": 2.37}, "O4": {"Vzz_1e21_V_per_m2": 13.8, "asymmetry": 0.81, "isotope": "17O", "quadrupole_coupling_size_MHz": 8.55, "highest_NQR_line_MHz": 2.33}, "O5": {"Vzz_1e21_V_per_m2": 13.4, "asymmetry": 0.67, "isotope": "17O", "quadrupole_coupling_size_MHz": 8.31, "highest_NQR_line_MHz": 2.32}, "O6": {"Vzz_1e21_V_per_m2": 13.3, "asymmetry": 0.57, "isotope": "17O", "quadrupole_coupling_size_MHz": 8.25, "highest_NQR_line_MHz": 2.34}, "O7": {"Vzz_1e21_V_per_m2": 13.8, "asymmetry": 0.48, "isotope": "17O", "quadrupole_coupling_size_MHz": 8.57, "highest_NQR_line_MHz": 2.47}, "O8": {"Vzz_1e21_V_per_m2": 13.7, "asymmetry": 0.67, "isotope": "17O", "quadrupole_coupling_size_MHz": 8.49, "highest_NQR_line_MHz": 2.37}, "O9": {"Vzz_1e21_V_per_m2": 14.0, "asymmetry": 0.22, "isotope": "17O", "quadrupole_coupling_size_MHz": 8.69, "highest_NQR_line_MHz": 2.58}}}, "structure": {"cell": {"a": 4.769, "b": 9.694, "c": 10.04, "alpha": 67.35, "beta": 81.8, "gamma": 78.82}, "sites": [["Tl", "2i", 0.443, 0.3157, 0.6789], ["Cu", "1a", 0, 0, 0], ["Cu", "2i", 0.2057, 0.5295, 0.0878], ["Se", "2i", 0.0891, 0.0773, 0.648], ["Se", "2i", 0.3088, 0.6461, 0.6763], ["Se", "2i", 0.3791, 0.2138, 0.0375], ["O", "2i", 0.0242, 0.9642, 0.8231], ["O", "2i", 0.0722, 0.7457, 0.3619], ["O", "2i", 0.1063, 0.3595, 0.0404], ["O", "2i", 0.128, 0.4935, 0.73], ["O", "2i", 0.2615, 0.1485, 0.9216], ["O", "2i", 0.371, 0.6977, 0.0946], ["O", "2i", 0.4248, 0.4226, 0.4233], ["O", "2i", 0.4345, 0.1068, 0.6379], ["O", "2i", 0.4772, 0.6207, 0.8237]], "relaxed_in": "r²SCAN+U (U = 3 eV on Cu)", "starting_structure": "a measured one from the Crystallography Open Database"}, "ground_state": {"method": "r²SCAN+U", "program": "dft", "energy_above_hull_meV_per_atom": 0, "magnetic_order": "antiferromagnetic"}, "notes_on_the_results": {"notes": ["By Löwdin's projections, Cu1's d orbitals hold 9.26 electrons, and dxy + dx²−y² − (dxz + dyz)/2 − dz² is −0.64, with z along the axis of Vzz; Cu2's d orbitals hold 9.24 electrons, and dxy + dx²−y² − (dxz + dyz)/2 − dz² is −0.67, with z along the axis of Vzz. These counts move charge from anions to cations, so they compare only between sites with like neighbours, and to about 0.03 electron. A positive imbalance makes Vzz more positive, but uneven p orbitals, which aren't counted, often outweigh it.", "Where the asymmetry is near 1, Vzz's sign and axis say little.", "The remaining notes are on the crystal's structure and ground state.", "The electrons with a U may settle in several states, and this is the lowest that a search found in this cell."]}, "run_times": {"this_property": ["r²SCAN+U single point with electric field gradients (58 atoms, 48 k-points, spin-polarised): 2.0 min on 16 vCPUs (AMD EPYC).", "r²SCAN+U single point (58 atoms, 48 k-points, spin-polarised): 2.9 min on 16 vCPUs (AMD EPYC).", "Together these used 79 vCPU-minutes."]}}